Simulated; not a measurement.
{"formula": "LaRh3B2", "space_group": "P6/mmm", "property": "electric field gradients and quadrupole couplings", "method": {"name": "r²SCAN", "program": "dft", "known_error": "In our tests on 74 crystals, 83 quadrupole couplings of various elements lay typically 10% from the measured ones, and within 25% four times in five, though small ones can be far off."}, "notes": ["The gradients are for atoms at rest. Vzz is the tensor's principal value of largest size. A coupling is the size of eQVzz/h, for the isotope's tabulated quadrupole moment Q (Stone, IAEA, INDC(NDS)-0833, 2021)."], "caution": "Some of these results are doubtful; see the notes after them.", "values": {"sites": {"La": {"Vzz_1e21_V_per_m2": 34.8, "asymmetry": 0.0, "isotope": "139La", "quadrupole_coupling_size_MHz": 173, "highest_NQR_line_MHz": 37.2}, "Rh": {"Vzz_1e21_V_per_m2": -4.35, "asymmetry": 0.29}, "B": {"Vzz_1e21_V_per_m2": -0.26, "asymmetry": 0.0, "Vzz_axis": "along c", "isotope": "11B", "quadrupole_coupling_size_MHz": 0.25, "highest_NQR_line_MHz": 0.125}}}, "structure": {"cell": {"a": 5.496, "c": 3.128}, "sites": [["La", "1a", 0, 0, 0], ["Rh", "3g", 0.5, 0, 0.5], ["B", "2c", "1/3", "2/3", 0]], "relaxed_in": "r²SCAN", "starting_structure": "a measured one from the Crystallography Open Database"}, "ground_state": {"method": "r²SCAN", "program": "dft", "energy_above_hull_meV_per_atom": 20, "magnetic_order": "none"}, "notes_on_the_results": {"notes": ["By Löwdin's projections, B's p orbital along the axis of Vzz holds 0.85 electrons, and the two across it 0.82 each on average. These counts move charge from anions to cations, so they compare only between sites with like neighbours, and to about 0.03 electron. In our tests an imbalance of under 0.2 electron followed the gradient poorly.", "At La and Rh, a coarser mesh of k-points may change the gradient by up to a quarter, or by 0.04 × 10²¹ V/m² where it is small."]}, "run_times": {"this_property": ["r²SCAN single point with electric field gradients, 2 runs (6 atoms): 16 s (2,880 k-points) and 25 s (5,850 k-points) on 4 vCPUs (AMD EPYC).", "r²SCAN single point (6 atoms, 1,296 k-points): 9 s on 4 vCPUs (AMD EPYC).", "Together these used 3.3 vCPU-minutes."]}}